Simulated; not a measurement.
{"formula": "Lu2Si2O7", "space_group": "C2/m", "property": "lattice thermal conductivity", "of": {"temperature_K": 300}, "method": {"name": "the phonons' Boltzmann equation with three-phonon, four-phonon and isotope scattering, and wave-like tunnelling between branches, on forces from r²SCAN", "program": "The DFT code, phono3py 4.13 and FourPhonon 1.3, with our own scripts for the force constants", "known_error": "In our test of r²SCAN near 300 K on 44 crystals that are bonded in three dimensions, it lay typically 13% above single crystals' measured values and 50% above polycrystals', and one in ten was off by a factor of 2."}, "notes": ["The conductivity is a mean over directions, for the perfect lattice as it is at 0 K, whether or not that survives to this temperature.", "The force constants were fitted to the forces in 128 randomly displaced supercells, with Born charges found by perturbation theory with r²SCAN.", "The strongest bonds set the cubic forces' share, which says little of a loosely held atom.", "The carriers' medians are weighted by the heat that each mode carries, and that of the free path needn't be the product of the other two. These medians follow whichever modes still carry the heat, so more scattering can raise them.", "Branches are counted from the lowest at each wavevector.", "The phonons' mesh has 770 wavevectors, and a listed mode's share of the heat is that of all its equivalent wavevectors together. The modes nearest Γ also stand for the longer waves that the mesh misses, so their shares, and those of the lowest frequencies, depend on the mesh.", "Tunnelling between branches is in the conductivity, and is left out of the shares of the heat and of the medians. Tunnelling isn't calculated again for any figure in grains, with one isotope or without four-phonon scattering.", "The grains' walls are taken to scatter every phonon.", "Wavevectors q are in the reciprocal axes of the conventional cell.", "The remaining notes are on the crystal's structure and ground state.", "The gap in r²SCAN is typically 20 to 30% too narrow, by our tests."], "values": {"conductivity_W_per_m_K": 9.1, "conductivity_by_axis_W_per_m_K": {"a": 11, "b": 7.1, "c": 9.2}, "principal_conductivities_W_per_m_K": [7.1, 9.0, 11], "isotopically_pure_conductivity_W_per_m_K": 9.2, "conductivity_in_100_nm_grains_W_per_m_K": 5.2, "lattice_thermal_diffusivity_mm2_per_s": 4.0, "isochoric_heat_capacity_MJ_per_m3_K": 2.26, "heat_carriers": {"median_free_path_nm": 68, "median_speed_km_per_s": 3.0, "median_lifetime_ps": 17, "percent_of_heat_capacity_that_carries_half_the_heat": 0.7}, "frequency_below_which_heat_is_carried_cm-1": {"50%": 59, "90%": 167}, "percent_of_heat_by_frequency_cm-1": {"0 to 50": 41, "50 to 100": 36, "100 to 150": 11, "150 to 200": 3, "200 to 250": 1, "250 to 300": 1, "300 to 350": 2, "350 to 400": 1, "over 400": 4}, "percent_of_heat_by_branch": {"1": 31, "2": 27, "3": 19, "4": 7, "5": 3, "6": 1, "7 to 33": 11}, "modes_that_carry_the_most_heat": [{"branch": 3, "at": "q = (0, 0, 1/11)", "equivalent_wavevectors": 2, "frequency_cm-1": 39, "speed_km_per_s": 5.9, "lifetime_ps": 89, "percent_of_heat": 4.3}, {"branch": 1, "at": "q = (0, 1/5, 1/11)", "equivalent_wavevectors": 4, "frequency_cm-1": 26, "speed_km_per_s": 2.8, "lifetime_ps": 180, "percent_of_heat": 4.0}, {"branch": 1, "at": "q = (1/7, 0, 0)", "equivalent_wavevectors": 2, "frequency_cm-1": 24, "speed_km_per_s": 3.6, "lifetime_ps": 110, "percent_of_heat": 2.3}, {"branch": 1, "at": "q = (1/7, 1/5, −1/11)", "equivalent_wavevectors": 4, "frequency_cm-1": 39, "speed_km_per_s": 4.0, "lifetime_ps": 53, "percent_of_heat": 2.2}, {"branch": 2, "at": "q = (1/7, 0, −1/11)", "equivalent_wavevectors": 2, "frequency_cm-1": 27, "speed_km_per_s": 3.1, "lifetime_ps": 150, "percent_of_heat": 2.1}, {"branch": 2, "at": "q = (0, 1/5, 1/11)", "equivalent_wavevectors": 4, "frequency_cm-1": 33, "speed_km_per_s": 3.8, "lifetime_ps": 52, "percent_of_heat": 2.1}, {"branch": 3, "at": "q = (0, 1/5, 0)", "equivalent_wavevectors": 2, "frequency_cm-1": 44, "speed_km_per_s": 5.5, "lifetime_ps": 39, "percent_of_heat": 2.0}, {"branch": 1, "at": "q = (1/7, 1/5, 0)", "equivalent_wavevectors": 4, "frequency_cm-1": 29, "speed_km_per_s": 3.1, "lifetime_ps": 74, "percent_of_heat": 2.0}], "heat_capacity_weighted_anharmonic_linewidth_percent_of_frequency": 1.6, "cubic_forces_at_classical_thermal_displacements_percent_of_harmonic": 13, "four_phonon_percent_of_heat_carrying_phonons_scattering": 12, "tunnelling_percent_of_conductivity": 2}, "measured": ["Measured: thermal conductivity 8.7 W/(m K) (polycrystal, 295 K, steady-state thermoreflectance).", "Measured: thermal conductivity 4.4 W/(m K) (295 K)."], "structure": {"cell": {"a": 6.758, "b": 8.83, "c": 4.727, "beta": 102.08}, "sites": [["Lu", "4g", 0, 0.3075, 0], ["Si", "4i", 0.22, 0, 0.4114], ["O", "2c", 0, 0, 0.5], ["O", "4i", 0.3846, 0, 0.7154], ["O", "8j", 0.2362, 0.1516, 0.2197]], "relaxed_in": "r²SCAN", "starting_structure": "a measured one from the Crystallography Open Database"}, "ground_state": {"method": "r²SCAN", "program": "dft", "energy_above_hull_meV_per_atom": 0, "magnetic_order": "none"}, "notes_on_the_results": {"notes": ["The direction of the lowest principal value lies along b.", "The conductivity would be 15% higher without four-phonon scattering, and unchanged in the relaxation-time approximation.", "Our own correction for the longest sound waves, which phono3py's mesh samples poorly, gives 15% of the conductivity.", "A separate calculation of its harmonic spectrum, by frozen waves, found no imaginary mode at its own wavevectors."]}, "run_times": {"this_property": ["Drawing of randomly displaced supercells: 2 s on 4 vCPUs (Intel Xeon).", "r²SCAN single point, 48 runs: from 8 s to 40 s (both of those: 55 atoms, 2×2×2 k-mesh) on 16 vCPUs, summing to 11 min.", "r²SCAN single point, 84 runs: from 9 s (33 atoms, 2×2×2 k-mesh) to 81 s (55 atoms, 6 k-points) on 4 vCPUs, summing to 32 min.", "r²SCAN DFPT permittivity and Born charges with their ground state (11 atoms, 75 k-points): 89 s on 16 vCPUs (AMD EPYC).", "phono3py and FourPhonon, phonon Boltzmann transport with three-phonon scattering and randomly sampled four-phonon processes, after a fit of force constants to given forces (11 atoms, 770 three-phonon q-points): 6.7 min on 16 vCPUs (Intel Xeon).", "Together these used 7.3 vCPU-hours."]}}